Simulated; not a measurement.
{"formula": "KCuAlF6", "space_group": "Pnma", "property": "Bader charges", "method": {"name": "r²SCAN+U (U = 3 eV on Cu), with Bader's analysis of the density", "program": "our DFT code", "known_error": "In our tests on over 100 crystals, our DFT code's and VASP's mean charges of an element differed by 0.01 e in the median, and by about 0.3 e at most, in perchlorates, where our DFT code's match a calculation with all the electrons."}, "notes": ["Sites are numbered by element in the order of the structure's list, and are given only where an element's atoms differ by 0.05 e or more.", "A Bader charge is not an oxidation state: in a salt it's usually smaller, and in an alloy it also counts how the atoms share the space.", "Our own script averages the atoms' charges, and gives any maximum of the density on a bond between two like atoms of a non-metal or metalloid to those atoms.", "The remaining notes are on the crystal's structure and ground state.", "In our tests on five chlorides and bromides, the gap in r²SCAN with a U was up to 1.5 eV too narrow. We have tested no fluoride, whose gap may be several eV too narrow.", "r²SCAN+U can choose the wrong magnetic order, or give one to a crystal that really has none."], "values": {"mean_charges_e": {"K": 0.92, "Cu": 1.47, "Al": 2.64, "F": -0.84}, "charges_of_unlike_sites_e": {"F1": -0.9, "F2": -0.72, "F3": -0.85, "F4": -0.86}, "mean_basin_volumes_Å3": {"K": 20.3, "Cu": 8.7, "Al": 3.0, "F": 13.6}}, "structure": {"cell": {"a": 6.657, "b": 7.033, "c": 9.728}, "sites": [["K", "4c", 0.0141, 0.25, 0.3812], ["Cu", "4c", 0.1849, 0.25, 0.7378], ["Al", "4a", 0, 0, 0], ["F", "4c", 0.068, 0.25, 0.0135], ["F", "4c", 0.4258, 0.25, 0.8381], ["F", "8d", 0.1139, 0.5091, 0.8323], ["F", "8d", 0.2377, 0.5577, 0.0756]], "relaxed_in": "r²SCAN+U (U = 3 eV on Cu)", "starting_structure": "a calculated one from the Materials Project"}, "ground_state": {"method": "r²SCAN+U", "program": "our DFT code", "energy_above_hull_meV_per_atom": 0, "magnetic_order": "antiferromagnetic"}, "run_times": {"this_property": ["Our DFT code, r²SCAN+U single point with Bader charges (36 atoms, 90 k-points, spin-polarised): 88 s on 16 vCPUs (AMD EPYC)."]}}